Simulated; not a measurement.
{"formula": "Sr3Sb2", "space_group": "I-42d", "property": "relaxed structure and formation energy", "method": {"name": "r²SCAN+rVV10", "program": "dft"}, "notes": ["A learned potential took the relaxation's first steps, and DFT finished it. No distortion of lower symmetry was looked for, except any that an order of spins or orbitals brings, so the crystal may be unstable against one.", "The values with spin–orbit coupling rest on a further run, with no atom moved. All the others leave it out.", "The hull is built from a list of measured and predicted phases of these elements, in the same method. Most of those were relaxed by a learned potential and then loosely by DFT, which in a few left the potential's cell as it was.", "A label such as Sr1 counts that element's sites, in the structure's order.", "The formation energy is relative to fcc Sr (ferromagnetic in r²SCAN+rVV10, unlike the real metal; the moments lower that metal by about 8 meV per Sr atom) and rhombohedral Sb.", "Its band edges weren't searched for again with spin–orbit coupling, so its gap with that may be too wide. Its two gaps alone don't show whether spin–orbit coupling has inverted the bands.", "With spin–orbit coupling a gap in r²SCAN+rVV10 is usually too narrow, unless the bands are inverted, so it needn't be nearer the real one than the gap without."], "caution": "Some of these results are doubtful; see the notes after them.", "structure": {"cell": {"a": 10.021, "c": 29.978}, "sites": [["Sr", "16e", 0.0672, 0.1829, 0.0663], ["Sr", "16e", 0.0721, 0.1881, 0.3916], ["Sr", "16e", 0.0827, 0.1585, 0.7324], ["Sb", "8c", 0, 0, 0.1641], ["Sb", "8d", 0.3795, 0.25, 0.125], ["Sb", "16e", 0.1456, 0.2414, 0.2879]], "relaxed_in": "r²SCAN+rVV10", "before_relaxation": {"source": "a guess, made by putting other elements into another crystal's structure, and relaxing or resizing it with learned potentials", "space_group": "I-42d", "cell": {"a": 10.051, "c": 30.19}, "sites": [["Sr", "16e", 0.0684, 0.1816, 0.0664], ["Sr", "16e", 0.0715, 0.1877, 0.3916], ["Sr", "16e", 0.0815, 0.1612, 0.7329], ["Sb", "8c", 0, 0, 0.1648], ["Sb", "8d", 0.3797, 0.25, 0.125], ["Sb", "16e", 0.1417, 0.2423, 0.2882]]}}, "values": {"formation_energy_eV_per_atom": -1.24, "energy_above_hull_meV_per_atom": 17, "cohesive_energy_eV_per_atom": 3.52, "band_gap_eV": 0.32, "density_g_per_cm3": 4.47, "volume_Å3_per_atom": 37.63, "magnetic_order": "none", "formation_energy_with_spin_orbit_eV_per_atom": -1.241, "band_gap_with_spin_orbit_eV": 0.21, "dimensions_of_bonding": 3, "is_polar": false, "nearest_neighbours_Å": {"Sr–Sb": 3.24}, "neighbours": {"Sr1": "6 Sb at 3.30 to 3.90 Å and 3 Sr (1 at 3.77, 1 at 3.81 and 1 at 3.90 Å)", "Sr2": "5 Sb at 3.24 to 3.60 Å and 3 Sr (1 at 3.70, 1 at 4.04 and 1 at 4.08 Å)", "Sr3": "5 Sb at 3.31 to 3.58 Å and 4 Sr at 3.58 to 4.12 Å", "Sb1": "8 Sr at 3.28 to 3.58 Å", "Sb2": "8 Sr at 3.34 to 3.65 Å", "Sb3": "8 Sr at 3.24 to 3.90 Å"}, "lowest_mixture_of_other_formulas": [{"formula": "Sr5Sb3", "space_group": "P6_3/mcm", "share_of_atoms": 0.533, "formation_energy_eV_per_atom": -1.224, "structure_is_from": "the Materials Project"}, {"formula": "Sr4Sb3", "space_group": "Pbam", "share_of_atoms": 0.467, "formation_energy_eV_per_atom": -1.261, "structure_is_from": "OQMD"}], "energy_above_that_mixture_meV_per_atom": 1}, "notes_on_the_results": {"notes": ["The crystal lies 17 meV per atom above another structure of this formula, one built by analogy with a form of Ca₂CdSb₂, in space group Pnma. That structure has a formation energy of −1.257 eV per atom and 37.4 Å³ per atom, and is listed with 20 atoms in its primitive cell. On its own mesh of k-points, that structure's gap is 1.1 eV in r²SCAN+rVV10.", "The relaxed crystal is itself among the listed phases, one built by analogy with a form of Sr₃P₂.", "No moments survive from a start with parallel spins.", "Whether the band gap is direct is left open, since the calculated cell is nearly 3 copies of a smaller one, whose bands it folds together.", "In r²SCAN+rVV10, a gap as narrow as this crystal's is often half the real one, or less."], "on_the_method": {"known_error": "On compounds with a large volume per atom in our tests, it missed measured formation enthalpies by 0.06 eV per atom and volumes by 1.7% on average. Its competing phases and elements may have used any of our builds. Put on one zero, their energies agreed within 0.13 meV per atom in nine of ten, but about one magnetic run in fifty ended in another state."}}, "run_times": {"relaxation_and_ground_state": ["The learned potential PET-MAD, first guess at the structure, which DFT may not use (40 atoms): 12 s on 4 vCPUs (AMD EPYC).", "r²SCAN+rVV10 single point, 2 runs (40 atoms, 9 k-points, spin-polarised): 36 s and 44 s (light settings) on 16 vCPUs (Intel Xeon).", "r²SCAN+rVV10 single point, 2 runs (40 atoms, 9 k-points): 50 s (light settings) and 50 s on 4 vCPUs (Intel Xeon).", "r²SCAN+rVV10 relaxation, 2 runs (40 atoms): 49 s (32 k-points, 2 steps) and 66 s (16 k-points, 5 steps) on 16 vCPUs (Intel Xeon).", "r²SCAN+rVV10 single point with band energies, 2 runs (40 atoms, 3×3×3 k-mesh): 60 s (bands at 7 k-points) and 69 s (bands at 18 k-points) on 16 vCPUs (Intel Xeon).", "r²SCAN+rVV10+SOC single point with band energies (40 atoms, 9 k-points, bands at 7 k-points): 3.3 min on 16 vCPUs (Intel Xeon).", "Together these used 2.4 vCPU-hours."]}}